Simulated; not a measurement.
{"title": "The resistivity that dilute Mg adds to Mo3Al", "method": "Plane-wave PAW DFT in our DFT code, at 570 eV with a Fermi–Dirac smearing of 0.1 eV. In a small cell of 64 sites, r²SCAN relaxed each defect from one or more shaken starts with no symmetry, and the lowest end was searched for lower electronic and magnetic states in each functional but LAK, which is run without spin, and only where r²SCAN finds no moment. A moment that gains under 0.01 eV is dropped. That form, and up to two within 0.2 eV of it, were then relaxed with their symmetry held in a large cell of 216 sites at the crystal's own lattice, which chose between them. The resistivity is that of a lone defect in the infinite metal, to all orders in the large cell's self-consistent potential (on 3×3×3 k-points), and is averaged over its equivalent sites and orientations. One at.% is one defect for each 100 of the crystal's atoms. PBEsol, RPBE and LAK take the same structure, scaled to their own volume of the crystal. It's the cold, dilute limit, with no phonons, clusters or Kondo effect, and with no spin–orbit coupling unless that is named.", "our tests": "In our r²SCAN tests on about ten symmetric defects in six good metals, a denser mesh or a smearing of 0.04 eV changed the resistivity by at most 2%, and a cell of half the size by at most 4% (or 5% for one very weak scatterer). On 28 impurities' places, about twice as many fresh starts of the same kinds found nothing lower by more than about 0.01 eV, but other kinds of start often did. The functionals' spread is no bound on the error. Where H, B, C, N, O, F, P, S, Cl or Ar stands for a host atom, it was also searched from farther off that site. That found a lower form or pair at about one site in five, as their records say. Other guests had that search only in a few roomy hosts. About 600 of the searched sites also had a wider search in VASP, which led to a still lower form or pair at about 4% of them, so some of the rest probably have one too.", "lab check": "This method passed its lab check on elemental metals. The main method differed from the measured residual resistivities of 67 solutes and vacancies, in 12 elemental metals, by 30% on average, where our limit for passing is 35%. The 6 vacancies were off by a factor of 1.6 on average (5 too high), and the 12 solutes in cobalt by a factor of 1.6 on average (11 too low). The worst was a magnetic solute, too low by a factor of 4.9 in r²SCAN, but within a quarter in three other functionals. The main method differed from 6 less certain values, among them Ru's only two, by a factor of 2.3 on average. We found no measurement for Rh, Ir or a compound.", "host": {"formula": "Mo3Al", "structure": "A15", "space group": "Pm-3n (223)", "a, b and c in r²SCAN, Å": [4.947, 4.947, 4.947]}, "defects": [{"defect": "Mg on the Al site", "the added resistivity in the dilute limit, in µΩ·cm per at.%, as a mean over directions": {"r²SCAN": 0.927, "PBEsol": 0.828, "RPBE": 0.928, "LAK": 1.2}, "the methods' range, as % of their mean": 38, "that resistivity from the small cell, in r²SCAN": {"relaxed": 0.911, "with the host's atoms left on their sites": 0.757}, "the relaxed defect, in r²SCAN": {"nearest atoms' distances from it, Å (and those of their sites in the perfect crystal)": ["12 Mo at 2.79 (2.77)"], "largest move of a host atom, Å": 0.02, "swelling of the crystal at a fixed number of sites, Å³, from the stress": 2.2, "Bader charge, e": 1.55, "host atoms' median Bader charges, e": {"Al": 1.17, "Mo": -0.39}}, "search": {"starts": 1}}, {"defect": "Mg on the Mo site", "the added resistivity in the dilute limit, in µΩ·cm per at.%, as a mean over directions": {"r²SCAN": 41.0, "PBEsol": 43.1, "RPBE": 41.7, "LAK": 37.8}, "the methods' range, as % of their mean": 13, "that resistivity from the small cell, in r²SCAN": {"relaxed": 41.1, "with the host's atoms left on their sites": 37.6}, "the relaxed defect, in r²SCAN": {"nearest atoms' distances from it, Å (and those of their sites in the perfect crystal)": ["2 Mo at 2.56 (2.47)", "4 Al at 2.76 (2.77)", "8 Mo at 3.05 (3.03)"], "largest move of a host atom, Å": 0.09, "swelling of the crystal at a fixed number of sites, Å³, from the stress": 3.3, "Bader charge, e": 1.57, "host atoms' median Bader charges, e": {"Al": 1.17, "Mo": -0.39}}, "search": {"starts": 1}}], "where it sits": {"about": "Each place's energy over the lowest one's, in eV, with any host atom that it replaces returned to the crystal. Vibrations are left out, and this doesn't say how much dissolves. The energies depend on the host's chemical potentials, and are given at the two outer bounds, where one of its own point defects costs nothing. A compound that forms a second phase first can stop an eV or more short of either. A functional is left out if those defects lack it, or if in it they would form by themselves. A place that is lowest at both bounds is lowest at any composition, and otherwise these don't settle it.", "at the bound that is rich in Mo": {"on the Al site": {"r²SCAN": 0.0, "PBEsol": 0.0, "RPBE": 0.0}, "on the Mo site": {"r²SCAN": 1.94, "PBEsol": 1.93, "RPBE": 1.73}}, "at the bound that is rich in Al": {"on the Al site": {"r²SCAN": 0.82, "PBEsol": 0.79, "RPBE": 0.78}, "on the Mo site": {"r²SCAN": 0.0, "PBEsol": 0.0, "RPBE": 0.0}}, "halfway between those": {"on the Al site": {"r²SCAN": 0.0, "PBEsol": 0.0, "RPBE": 0.0}, "on the Mo site": {"r²SCAN": 0.56, "PBEsol": 0.57, "RPBE": 0.47}}}, "series": ["The resistivity of Mg in place of an atom in conductors for wiring", "The resistivity of foreign atoms on the Al site of Mo3Al", "The resistivity of foreign atoms on the Mo site of Mo3Al"], "structures, in r²SCAN": {"crystal": {"primitive vectors, Å": [[4.9469, 0.0, 0.0], [0.0, 4.9469, 0.0], [0.0, 0.0, 4.9469]], "atoms, Å": ["Al 0 0 0", "Al 2.4735 2.4735 2.4735", "Mo 1.2367 0 2.4735", "Mo 3.7102 0 2.4735", "Mo 0 2.4735 1.2367", "Mo 0 2.4735 3.7102", "Mo 2.4735 3.7102 0", "Mo 2.4735 1.2367 0"], "supercell, in primitive vectors": [[3, 0, 0], [0, 3, 0], [0, 0, 3]]}, "Mg on the Al site": {"place in the crystal, Å": [0.0, 0.0, 0.0], "nearest atoms, from there": ["Mg 0 0 0", "Mo 1.239 0 2.496", "Mo 0 2.496 1.239", "Mo 2.496 1.239 0", "Mo 1.239 0 -2.496", "Mo 0 2.496 -1.239", "Mo 0 -2.496 1.239", "Mo 2.496 -1.239 0", "Mo 0 -2.496 -1.239", "Mo -1.239 0 2.496", "Mo -2.496 1.239 0", "Mo -1.239 0 -2.496", "Mo -2.496 -1.239 0", "Al 2.474 2.474 2.474", "Al 2.474 2.474 -2.474", "Al 2.474 -2.474 2.474", "Al 2.474 -2.474 -2.474", "Al -2.474 2.474 2.474", "Al -2.474 2.474 -2.474", "Al -2.474 -2.474 2.474", "Al -2.474 -2.474 -2.474"]}, "Mg on the Mo site": {"place in the crystal, Å": [1.237, 0.0, 2.473], "nearest atoms, from there": ["Mg 0 0 0", "Mo 2.559 0 0", "Mo -2.559 0 0", "Al -1.237 0 -2.467", "Al 1.237 2.467 0", "Al -1.237 0 2.467", "Al 1.237 -2.467 0", "Mo -1.264 2.487 -1.239", "Mo -1.264 2.487 1.239", "Mo 1.264 1.239 -2.487", "Mo 1.264 1.239 2.487", "Mo -1.264 -2.487 -1.239", "Mo -1.264 -2.487 1.239", "Mo 1.264 -1.239 -2.487", "Mo 1.264 -1.239 2.487", "Al 3.727 0 -2.479", "Al 3.727 0 2.479", "Al -3.727 2.479 0", "Al -3.727 -2.479 0"]}}, "run_times": ["r²SCAN relaxation of the perfect crystal in our DFT code (8 atoms): 12 s on 8 vCPUs (AMD EPYC).", "r²SCAN relaxations from several starts, without symmetry, in our DFT code, 2 runs (64 atoms): 370 to 569 s each on 16 vCPUs (AMD EPYC).", "r²SCAN search for lower electronic states in our DFT code, 2 runs (64 atoms): 324 to 778 s each on 16 vCPUs (Intel Xeon).", "PBEsol stresses of the perfect crystal, for its volume, in our DFT code (8 atoms): 11 s on 8 vCPUs (AMD EPYC).", "PBEsol search for lower electronic states in our DFT code, 2 runs (64 atoms): 96 to 734 s each on 16 vCPUs (AMD EPYC 9R45, Intel Xeon).", "RPBE stresses of the perfect crystal, for its volume, in our DFT code (8 atoms): 11 s on 8 vCPUs (AMD EPYC).", "RPBE search for lower electronic states in our DFT code, 2 runs (64 atoms): 258 to 265 s each on 16 vCPUs (Intel Xeon, Intel Xeon 6975P-C).", "r²SCAN relaxation in our DFT code, 2 runs (216 atoms): 125 to 370 s each on 16 vCPUs (AMD EPYC).", "r²SCAN residual resistivity in our DFT code, 6 runs (64 to 216 atoms): 67 to 722 s each on 16 vCPUs (AMD EPYC, AMD EPYC 9755, Intel Xeon, Intel Xeon 6975P-C).", "PBEsol residual resistivity in our DFT code, 2 runs (216 atoms): 312 to 383 s each on 16 vCPUs (AMD EPYC, Intel Xeon).", "RPBE residual resistivity in our DFT code, 2 runs (216 atoms): 563 to 568 s each on 16 vCPUs (AMD EPYC 9755, Intel Xeon 6975P-C).", "LAK stresses of the perfect crystal, for its volume, in our DFT code (8 atoms): 19 s on 8 vCPUs (AMD EPYC).", "LAK residual resistivity in our DFT code (216 atoms): 747 s on 16 vCPUs (Intel Xeon).", "r²SCAN single point on the perfect supercell in our DFT code, 2 runs (64 to 216 atoms): 9 to 62 s each on 16 vCPUs (AMD EPYC).", "PBEsol single point on the perfect supercell in our DFT code (216 atoms): 30 s on 16 vCPUs (AMD EPYC).", "RPBE single point on the perfect supercell in our DFT code (216 atoms): 44 s on 16 vCPUs (AMD EPYC).", "r²SCAN stresses of the perfect crystal, for its volume, in our DFT code (8 atoms): 13 s on 8 vCPUs (AMD EPYC).", "LAK residual resistivity in our DFT code, in which at least one calculation stopped for want of memory: 694 s on 16 vCPUs (Intel Xeon).", "LAK residual resistivity in our DFT code (216 atoms): 29 s on one H100."]}